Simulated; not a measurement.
{"formula": "Rb2MgPaS4", "space_group": "P2/m", "property": "electric field gradients and quadrupole couplings", "method": {"name": "r²SCAN+rVV10", "program": "dft", "known_error": "In our tests on 74 crystals, none a known magnet or with a U, 83 quadrupole couplings lay typically 10% from the measured ones, but small ones can be far off, and in four salts with nearly degenerate d orbitals Fe's Mössbauer splittings were mostly 1.6 to 3 times too large."}, "notes": ["The gradients are for atoms at rest. Vzz is the tensor's principal value of largest size. A coupling is the size of eQVzz/h, for the isotope's tabulated quadrupole moment Q (Stone, IAEA, INDC(NDS)-0833, 2021). A site's number counts its element's sites in the structure's order.", "Spin–orbit coupling is left out, which can move the gradients at and beside Pa. In our tests it moved some heavy elements' by next to nothing, and Bi's in Bi₂Se₃ by over half.", "The gradients are those of the magnetic state, whose order, uneven filling of the orbitals or slight distortion can give a site a gradient or an asymmetry that the structure's symmetry forbids. Where it makes a site's atoms differ, the largest is given. An NQR line leaves out the hyperfine field of that order, which would split it.", "The remaining notes are on the crystal's structure and ground state.", "A partly filled 5f shell has several states in r²SCAN, and a calculation can end in one that is up to 0.1 eV per atom above the lowest, with another gap and another ranking of the magnetic orders.", "r²SCAN puts the filled 5f levels of protactinium too high and the empty ones too low, so the real gap may be much wider than r²SCAN's.", "r²SCAN+rVV10 can choose the wrong magnetic order, or give one to a crystal that really has none."], "caution": "Some of these results are doubtful; see the notes after them.", "structure": {"cell": {"a": 6.814, "b": 4.073, "c": 7.964, "beta": 107.34}, "sites": [["Rb", "1a", 0, 0, 0], ["Rb", "1e", 0.5, 0.5, 0], ["Mg", "1f", 0, 0.5, 0.5], ["Pa", "1g", 0.5, 0, 0.5], ["S", "2m", 0.2262, 0, 0.6864], ["S", "2n", 0.264, 0.5, 0.3052]], "relaxed_in": "r²SCAN+rVV10", "starting_structure": "a calculated one from the Alexandria database"}, "values": {"sites": {"Rb1": {"Vzz_1e21_V_per_m2": -7.82, "asymmetry": 0.08, "isotope": "87Rb", "quadrupole_coupling_size_MHz": 25.2, "highest_NQR_line_MHz": 12.6}, "Rb2": {"Vzz_1e21_V_per_m2": -7.5, "asymmetry": 0.2, "isotope": "87Rb", "quadrupole_coupling_size_MHz": 24.2, "highest_NQR_line_MHz": 12.2}, "Mg": {"Vzz_1e21_V_per_m2": -0.35, "asymmetry": 0.65, "Vzz_axis": "along b", "isotope": "25Mg", "quadrupole_coupling_size_MHz": 1.68, "highest_NQR_line_MHz": 0.471}, "Pa": {"Vzz_1e21_V_per_m2": null}, "S1": {"Vzz_1e21_V_per_m2": -2.79, "asymmetry": 0.5, "isotope": "33S", "quadrupole_coupling_size_MHz": 4.68, "highest_NQR_line_MHz": 2.44}, "S2": {"Vzz_1e21_V_per_m2": 0.99, "asymmetry": 0.42, "isotope": "33S", "quadrupole_coupling_size_MHz": 1.67, "highest_NQR_line_MHz": 0.857}}}, "ground_state": {"method": "r²SCAN+rVV10", "program": "dft", "energy_above_hull_meV_per_atom": null, "magnetic_order": "ferromagnetic", "kind_of_order_is_decided_in_this_method": false}, "notes_on_the_results": {"notes": ["In 10²¹ V/m², Vzz comes out as +16.7 (asymmetry 0.94) at Pa. That isn't given as a value, since the f shell may be partly filled, and this calculation can't be relied on for which of its orbitals are filled.", "Where the asymmetry is near 1, Vzz's sign and axis say little.", "The remaining notes are on the crystal's structure and ground state.", "The ground state's moments on protactinium are the spins alone, without the orbital moments that spin–orbit coupling brings. The real moments on protactinium, and their order, may be quite different, or they may vanish.", "The magnetic order is undecided, since the lowest states are too close to rank with confidence.", "The gap depends on the order: in r²SCAN+rVV10 and on the same k-points, another state, with opposed spins and no net moment, has a gap that is 0.20 eV wider.", "The f electrons can settle in several states here, and a plain start needn't reach the lowest. So after a first relaxation and search of the magnetic orders, the DFT code searched for it, on coarse settings and with no symmetry imposed. The r²SCAN+rVV10 structure and order were then found again, starting from that search's orbitals. A lower state may still exist, as in a larger cell. The crystal isn't compared with competing phases, since their orbitals weren't searched in that way. The ground state wasn't run with spin–orbit coupling, since such a run can't be started from chosen orbitals here."]}, "run_times": {"this_property": ["r²SCAN+rVV10 single point with electric field gradients (8 atoms, 240 k-points, spin-polarised): 59 s on 4 vCPUs (Intel Xeon)."]}}